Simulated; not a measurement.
{"formula": "MgCr2O4", "space_group": "Cmcm", "property": "relaxed structure and ground state", "method": {"name": "revPBE+D3", "program": "dft", "in_general": "The crystal is relaxed with density functional theory in a plane-wave PAW code, using revPBE+D3, with spin. That is revPBE, a GGA functional, with the D3(BJ) correction for dispersion forces. DFT starts from a learned potential's guess (PET-MAD or PET-OMat) where that lies near the starting structure, and from the starting structure too where the guess goes far. A few collinear magnetic orders are tried wherever a moment survives, and the relaxation keeps the starting symmetry unless such an order lowers it. All this is at 0 K, for perfectly ordered crystals, without zero-point energy, spin–orbit coupling or a Hubbard U."}, "structure": {"cell": {"a": 2.81, "b": 9.544, "c": 9.699}, "sites": [["Mg", "4c", 0, 0.1127, 0.25], ["Cr", "8f", 0, 0.3664, 0.0724], ["O", "4a", 0, 0, 0], ["O", "4c", 0, 0.4602, 0.25], ["O", "8f", 0, 0.2734, 0.6153]], "relaxed_in": "revPBE+D3", "starting_structure": "a calculated one from the Materials Project", "before_relaxation": {"space_group": "Cmcm", "cell": {"a": 2.926, "b": 9.672, "c": 9.829}, "sites": [["Mg", "4c", 0, 0.1092, 0.25], ["Cr", "8f", 0, 0.3668, 0.0717], ["O", "4a", 0, 0, 0], ["O", "4c", 0, 0.4633, 0.25], ["O", "8f", 0, 0.2703, 0.6136]]}}, "values": {"volume_Å3_per_atom": 9.29, "density_g_per_cm3": 4.91, "formation_energy_eV_per_atom": -2.097, "band_gap_eV": 1.56, "least_direct_gap_eV": 1.61, "magnetic_order": "antiferromagnetic", "net_spin_moment_μB_per_formula_unit": 0.0, "largest_atomic_spin_moment_μB": 2.26}, "notes_on_the_results": {"notes": ["Relaxed MgCr₂O₄: space group Cmcm, 14 atoms in the primitive cell, 9.29 Å³ per atom, 4.91 g/cm³", "Neighbours: Mg has 8 O (2 at 2.02, 4 at 2.21 and 2 at 2.65 Å). Cr has 6 O at 1.94 to 2.03 Å [CrO₆ octahedron, angles 84 to 97°]. O1 has 4 Cr at 2.02 Å and 2 Mg at 2.65 Å. O2 has 2 Cr at 1.94 Å and 2 Mg at 2.02 Å. O3 has 3 Cr (2 at 1.98 and 1 at 2.03 Å) and 2 Mg at 2.21 Å. The shortest Mg–Mg distance is 2.81 Å, Cr–Cr 2.81 Å and Mg–Cr 2.97 Å.", "Formation energy: −2.097 eV per atom, from hcp Mg (space group P6_3/mmc), antiferromagnetic bcc Cr (space group Im-3m) and O₂ molecules.", "Magnetism: antiferromagnetic, with no net moment. Spins are opposed in all of the Cr–Cr pairs at 2.81 Å and in none at 2.91 Å. The pairs that O bridges at over 140° are Cr–O–Cr at 4.05 Å (180°), all opposed. The moments within atomic spheres, whose radii are about 0.4 of each atom's shortest bond and so grow with it, are Cr ±2.26, O2 ±0.03 μB.", "This is the lowest state found from 14 collinear starts. On the structure relaxed from parallel spins, rougher runs with fewer k-points give the states these energies in meV per Cr, by the share of Cr–Cr pairs that are opposed: all at 2.88 Å, all at 2.90 Å, none at 3.43 Å and none at 4.09 Å, −103; all at 2.88 Å, all at 2.90 Å, all at 3.43 Å and none at 4.09 Å, −100; this order (all at 2.88 Å, none at 2.90 Å, none at 3.43 Å and all at 4.09 Å), −99; all at 2.88 Å, none at 2.90 Å, all at 3.43 Å and all at 4.09 Å, −96; parallel, 0. With each relaxed and with the full k-points, this state lies 125 meV per Cr below parallel spins. The order that is lowest in the list ends 0.6 meV per Cr above this one. The list leaves out further states, from −64 up.", "This order strains the crystal by up to 0.3% and shifts atoms by up to 0.02 Å, which is averaged out in the structure above.", "Band gap (revPBE+D3): 1.56 eV, indirect. The least direct gap is 1.61 eV. That is in the zone of the magnetic cell, which is twice as large as the crystal's primitive cell and folds its bands."]}, "run_times": {"this_calculation": ["revPBE+D3 single point, 18 runs: from 3 s (14 atoms, 96 k-points, light settings) to 25 s (14 atoms, 324 k-points, spin-polarised) on 4 vCPUs, summing to 3.1 min.", "revPBE+D3 single point, 2 runs (28 atoms, 160 k-points, spin-polarised): 18 to 19 s each on 16 vCPUs.", "revPBE+D3 relaxation, 3 runs (spin-polarised, 6 steps): from 8 s (28 atoms, 40 k-points) to 14 s (14 atoms, 180 k-points) on 16 vCPUs (AMD EPYC), summing to 31 s.", "revPBE+D3 single point with band energies, 3 runs (28 atoms, 160 k-points, spin-polarised): from 11 s (bands at 20 k-points) to 27 s (bands at 54 k-points) on 16 vCPUs, summing to 59 s.", "s-dftd3, D3 dispersion energies at several volumes (14 atoms): 2 s on 4 vCPUs (AMD EPYC).", "Together these used 46 vCPU-minutes."]}}